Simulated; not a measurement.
{"formula": "Cu2Au3", "space_group": "C2/m", "property": "plasma frequency and Fermi velocity", "method": {"name": "r²SCAN", "program": "The DFT code and BoltzTraP2 26.3.1", "known_error": "In our tests on 28 metals, its plasma frequencies missed the measured ones by 13% in the median and were mostly too high, most of all in the magnets Fe and FeSn, at 1.7 and 2.6 times the measured."}, "notes": ["BoltzTraP2 interpolated the bands from 1963 irreducible k-points. The sums over the Fermi surface are at 300 K, without spin–orbit coupling. The plasma frequency is Drude's, unscreened. All electrons are taken to have one mean free path λ, which isn't calculated. Correlations that make electrons heavier are left out."], "caution": "The crystal's structure or ground state is in some doubt; see the notes after the results.", "structure": {"cell": {"a": 8.506, "b": 4, "c": 5.944, "beta": 131.05}, "sites": [["Cu", "4i", 0.4082, 0, 0.2113], ["Au", "2a", 0, 0, 0], ["Au", "4i", 0.2044, 0, 0.6239]], "relaxed_in": "r²SCAN", "starting_structure": "a calculated one from the Alexandria database"}, "values": {"plasma_frequency_eV": 7.97, "rms_fermi_velocity_1e5_m_per_s": 11.6, "resistivity_times_mean_free_path_1e-16_ohm_m2": 9.14, "lowest_plasma_frequency_eV": 7.57, "highest_plasma_frequency_eV": 8.41, "resistivity_times_mean_free_path_along_best_axis_1e-16_ohm_m2": 8.18, "resistivity_times_mean_free_path_along_worst_axis_1e-16_ohm_m2": 10.1}, "ground_state": {"method": "r²SCAN", "program": "dft", "energy_above_hull_meV_per_atom": 23, "magnetic_order": "none"}, "notes_on_the_results": {"notes": ["The plasma frequency is 8.41 eV at 19° from the normal to the bc plane, 7.90 along b and 7.57 at 19° from c, with a root mean square of 7.97. On their own k-mesh, these sums have 0.28 states per eV and atom at the Fermi level.", "The resistivity times λ is 8.18 × 10⁻¹⁶ Ω m² at 19° from the normal to the bc plane, 9.35 along b and 10.1 at 19° from c, with a harmonic mean of 9.14.", "The remaining notes are on the crystal's structure and ground state.", "Another structure of this formula, one from Alexandria in space group I4/mmm, lies 23 meV per atom below the crystal."]}, "run_times": {"this_property": ["r²SCAN single point with band energies, 3 runs (5 atoms, 600 k-points): from 28 s (bands at 320 k-points) to 35 s (bands at 280 k-points) on 4 vCPUs (Intel Xeon), summing to 97 s.", "r²SCAN single point with band energies, 3 runs (5 atoms, 600 k-points): from 7 s (bands at 981 k-points) to 20 s (bands at 699 k-points) on 16 vCPUs, summing to 39 s.", "BoltzTraP2, band interpolation and Boltzmann transport, 3 runs (5 atoms, 4 bands): from 8 s (699 irreducible k-points) to 21 s (1,963 irreducible k-points) on 4 vCPUs (AMD EPYC), summing to 38 s.", "Together these used 19 vCPU-minutes."]}}